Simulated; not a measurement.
{"formula": "AgGaP2S6", "space_group": "C2", "property": "Seebeck coefficient against doping and temperature", "of": {"carriers": "electrons"}, "method": {"name": "Boltzmann equation at a constant relaxation time, on HSE06's bands with spin–orbit coupling, as our own script fitted them to its levels and r²SCAN's", "program": "The DFT code and BoltzTraP2 26.3.1", "known_error": "In our only tests with gaps over 1 eV in r²SCAN, on three oxides and TiCoSb, whose gaps reach 2.2 eV, it fell short of all 14 measured coefficients, typically by a third."}, "notes": ["BoltzTraP2 interpolated the bands from 243 k-points that symmetry leaves distinct, and misses further points near the edges by about 2 meV.", "Each mass is that of one parabolic band with as many electrons and the same conductivity or Seebeck coefficient.", "The values without an axis are for grains of all orientations side by side. In so low a symmetry the axes are the conductivity's principal ones, which are found anew at each doping and temperature.", "While one sign of carrier conducts, the coefficient depends on how the relaxation time changes with energy, and not on its length. The second set of values has scattering in proportion to the density of states, which in doped crystals missed measurements by more, nearly always falling short, and sometimes had the wrong sign.", "Doping only moves the Fermi level in the static crystal's bands, which is crude at 10²¹ per cm³. Phonon drag and polarons are left out, and whether the crystal can be so doped or so heated isn't calculated.", "The remaining notes are on the crystal's structure and ground state.", "r²SCAN+rVV10 puts Cu's and Ag's filled d levels too high, so such a compound's gap is typically 0.6 to 1.1 eV too narrow, and can close."], "caution": "Some of these results are doubtful; see the notes after them.", "structure": {"cell": {"a": 6.043, "b": 10.476, "c": 6.781, "beta": 106.72}, "sites": [["Ag", "2a", 0, 0, 0], ["Ga", "2a", 0, 0.6658, 0], ["P", "4c", 0.0554, 0.3333, 0.1706], ["S", "4c", 0.2174, 0.5035, 0.2537], ["S", "4c", 0.2316, 0.6796, 0.7493], ["S", "4c", 0.2431, 0.3163, 0.7492]], "relaxed_in": "r²SCAN+rVV10", "starting_structure": "a calculated one, made by putting other elements into a structure from the Materials Project or the Crystallography Open Database and relaxing it with the learned potential PET-OMat"}, "values": {"net_doping_per_cm3": [1e+18, 1e+19, 1e+20, 1e+21], "seebeck_coefficient_microvolt_per_K": {"300 K": [-370, -183, -55, -47], "600 K": [-468, -274, -118, -72], "900 K": [-549, -354, -184, -89]}, "seebeck_coefficient_with_scattering_by_density_of_states_microvolt_per_K": {"300 K": [-315, -136, -19, 64], "600 K": [-404, -211, -47, 79], "900 K": [-468, -272, -92, 52]}, "seebeck_coefficient_by_axis_microvolt_per_K": {"best conducting": {"300 K": [-370, -183, -56, -62], "600 K": [-469, -276, -125, -94], "900 K": [-559, -365, -200, -112]}, "second": {"300 K": [-368, -182, -52, -37], "600 K": [-463, -269, -110, -52], "900 K": [-538, -343, -170, -67]}, "third": {"300 K": [-373, -186, -57, -29], "600 K": [-472, -278, -118, -48], "900 K": [-548, -353, -177, -66]}}, "conductivity_over_relaxation_time_1e18_per_ohm_m_s": {"300 K": [0.07, 0.68, 5.5, 22], "600 K": [0.06, 0.59, 4.7, 19], "900 K": [0.043, 0.42, 3.5, 16]}, "conductivity_over_relaxation_time_by_axis_1e18_per_ohm_m_s": {"best conducting": {"300 K": [0.082, 0.8, 6.5, 31], "600 K": [0.071, 0.69, 5.7, 28], "900 K": [0.052, 0.51, 4.3, 24]}, "second": {"300 K": [0.074, 0.72, 5.6, 19], "600 K": [0.062, 0.61, 4.7, 16], "900 K": [0.043, 0.42, 3.4, 13]}, "third": {"300 K": [0.053, 0.52, 4.4, 15], "600 K": [0.047, 0.46, 3.8, 13], "900 K": [0.034, 0.34, 2.8, 11]}}, "fermi_level_above_the_conduction_band_bottom_eV": {"300 K": [-0.05, 0.03, 0.18, 0.41], "600 K": [-0.15, -0.03, 0.15, 0.37], "900 K": [-0.3, -0.12, 0.08, 0.33]}, "conductivity_mass_in_electron_masses": {"300 K": [0.4, 0.41, 0.51, 1.3], "600 K": [0.47, 0.48, 0.6, 1.5], "900 K": [0.65, 0.66, 0.81, 1.8]}, "seebeck_mass_in_electron_masses": {"300 K": [0.38, 0.39, 0.4, 1.6], "600 K": [0.41, 0.41, 0.48, 1.2], "900 K": [0.51, 0.52, 0.6, 1.0]}, "highest_power_factor_over_relaxation_time_1e10_W_per_m_K2_s": {"300 K": 4.8, "600 K": 9.8, "900 K": 14}, "doping_at_that_power_factor_per_cm3": {"300 K": 1e+21, "600 K": 9e+20, "900 K": 5e+20}, "seebeck_coefficient_at_that_power_factor_microvolt_per_K": {"300 K": -47, "600 K": -74, "900 K": -113}, "with_a_coefficient_of_at_least_100_microvolt_per_K": {"highest_power_factor_over_relaxation_time_1e10_W_per_m_K2_s": {"300 K": 2.4, "600 K": 6.7}, "doping_at_that_power_factor_per_cm3": {"300 K": 2e+19, "600 K": 2e+20}, "seebeck_coefficient_at_that_power_factor_microvolt_per_K": {"300 K": -140, "600 K": -100}}, "gap_of_these_bands_eV": 1.99}, "ground_state": {"method": "r²SCAN+rVV10", "program": "dft", "energy_above_hull_meV_per_atom": 18, "magnetic_order": "none"}, "notes_on_the_results": {"notes": ["The bands are r²SCAN's, corrected by a fit to HSE06's own levels at 48 k-points. Near the edges the fit misses a point that is left out of it by about 2 meV, on average.", "The bands have a gap of 1.99 eV, against a gap of 1.32 eV in r²SCAN with spin–orbit coupling.", "Within 0.3 eV of their bottom, the conduction bands have minima at Γ (one valley).", "The highest power factor is sought among the dopings of 10¹⁷ to 10²¹ per cm³ that give the coefficient the carriers' own sign, and leave the Fermi level within 0.5 eV of the gap. At 300 K it is still rising at one of those limits. At 300 and 600 K its coefficient is under 100 μV/K in size, so the carriers' own conduction of heat would leave a poor thermoelectric.", "The remaining notes are on the crystal's structure and ground state.", "The crystal lies 18 meV per atom above another structure of this formula, one built by analogy with a form of AgGaP₂Se₆, in space group Pbca."]}, "run_times": {"this_property": ["r²SCAN single point, 2 runs (10 atoms): 10 s (48 k-points) and 17 s (180 k-points) on 4 vCPUs (AMD EPYC).", "r²SCAN single point with band energies (10 atoms, 48 k-points, bands at 118 k-points): 10 s on 16 vCPUs (AMD EPYC).", "r²SCAN single point with band energies (10 atoms, 48 k-points, bands at 20 k-points): 11 s on 4 vCPUs (AMD EPYC).", "r²SCAN+SOC single point with band energies, 4 runs (10 atoms, 48 k-points): from 11 s (bands at 10 k-points) to 53 s (bands at 149 k-points) on 16 vCPUs, summing to 1.7 min.", "Gaussian-process model of a hybrid's correction to the bands, 3 runs: 2 s each on 4 vCPUs (Intel Xeon), summing to 6 s.", "HSE06+SOC single point with band energies, 2 runs (10 atoms, 3×3×3 k-mesh, light settings): 1.9 min (bands at 21 k-points) and 2.0 min (bands at 17 k-points) on 16 vCPUs.", "BoltzTraP2, band interpolation and Boltzmann transport (10 atoms, 8 bands, 243 irreducible k-points): 7 s on 4 vCPUs (Intel Xeon).", "BoltzTraP2, band interpolation and search for valleys (10 atoms, 8 bands, 243 irreducible k-points): 3 s on 4 vCPUs (Intel Xeon).", "Together these used 96 vCPU-minutes."]}}